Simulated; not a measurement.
{"formula": "GeSi3", "space_group": "P-4m2", "property": "a dopant's or impurity's charge states, levels and formation energy", "of": {"defect": "interstitial Zn"}, "series": ["Guests between the atoms in GeSi3 (P-4m2)", "Zn between the atoms in different crystals"], "results": {"r²SCAN": {"method": {"name": "r²SCAN supercell at one k-point, searched from several starting structures in PBEsol, corrected for its size, and set against HSE06's band edges, with the energies of the states that are stable or nearly so from a larger supercell of 96 atoms at four k-points", "program": "VASP 6.6.1 for the supercells and the alignment of the band edges, and our DFT code for the host's permittivities, gap in HSE06 and competing phases, with our own scripts for the search, the relaxations and the size correction", "known_error": "As it's run here, against 10 measured levels of interstitials (all in Si or Ge), this method was 0.08 eV off on average, or 7% of the gap (18% at worst), where guessing mid-gap is 27% off. Any that it didn't find in the gap (2) count as at its edge. That passed our mark. For impurities of all sorts it missed our pass mark in Ge, since it lacked over a fifth of the levels and it often mistook the change from one guest to another: 29 levels were 24% of the gap off on average, and mostly too high. The tests of the method as it's run here weren't blind: the calculation, and our rules for which values count, were refined after results on those cases had been seen, though nothing was fitted to them. Formation energies were checked only for 8 interstitial 3d metals in Si, and were 0.43 eV (16%) from measured ones on average, and mostly too low.", "formation_energies": "They are VASP's, all lowered by 0.03 eV, which is our DFT code's difference from it on single points at a charge of +1, each with its own elements. That is because VASP's PAW files here are lighter."}, "values": {"host_band_gap_in_HSE06_eV": 0.92, "stable_charges": [2, 1, 0], "further_charges_may_be_stable": true, "transition_levels": [{"charges": "+2/+1", "above_valence_band_eV": 0.16, "below_conduction_band_eV": 0.76}, {"charges": "+1/0", "above_valence_band_eV": 0.46, "below_conduction_band_eV": 0.46}], "formation_energy_with_fermi_level_at_valence_band_top_eV": {"+2": 1.75, "+1": 1.91, "0": 2.38}, "formation_energy_with_fermi_level_in_mid_gap_eV": 2.38, "growth_for_these_energies": {"favours_the_defect": "most", "chemical_potentials_from_elements_at_0_K_eV": {"Zn": 0.0}, "in_equilibrium_with": ["elemental Zn"]}, "unpaired_electrons": {"+2": 0, "+1": 1, "0": 0}, "capture_of_a_carrier": {"check_of_the_relaxation_energy": {"method": "r²SCAN in VASP, on its own structures, corrected for each cell's size", "in_the_first_supercell_at_one_k_point_eV": 0.03, "in_96_atoms_with_four_k_points_eV": 0.03}, "charge_before": 0, "captures": "hole", "zero_phonon_line_eV": 0.46, "relaxation_energy_eV": 0.03, "mean_phonon_energy_meV": null, "huang_rhys_factor": null, "classical_barrier_to_nonradiative_capture_eV": null, "emission_peak_if_radiative_eV": 0.43, "emission_width_at_300_K_eV": 0.09}}, "bader_charges": {"method": "Bader's partition of r²SCAN's density in our DFT code, on VASP's structures and spins, in units of e. They are usually much smaller than formal charges.", "doubt": "For this defect, or for many in silicon, our DFT code warned of the partition, or left some electrons in basins without a nucleus. So all these charges may be far off.", "by_the_cell's_charge": {"+2": {"guest": 0.59, "nearest_neighbours": [{"element": "Ge", "count": 4, "mean_charge": -0.36, "in_the_perfect_crystal": -0.37}, {"element": "Si", "count": 6, "mean_charge": -0.08, "in_the_perfect_crystal": 0.12}]}, "+1": {"guest": 0.37, "nearest_neighbours": [{"element": "Ge", "count": 2, "mean_charge": -0.36, "in_the_perfect_crystal": -0.37}, {"element": "Si", "count": 8, "mean_charge": 0.01, "in_the_perfect_crystal": 0.1}]}, "0": {"guest": 0.16, "nearest_neighbours": [{"element": "Ge", "count": 2, "mean_charge": -0.36, "in_the_perfect_crystal": -0.37}, {"element": "Si", "count": 8, "mean_charge": 0.04, "in_the_perfect_crystal": 0.1}]}}}, "second_code": {"method": "Our DFT code repeated the stable states in r²SCAN as single points on VASP's structures and spins, with its own PAW files and its own energies of the elements. It then searched each for a lower electronic state, with the spin free and the atoms held. The structures, the band edges, any change in a larger supercell and any hydrogen-like estimate are taken from the first calculation, so those aren't checked.", "levels_above_valence_band": {"(+2/+1)": {"VASP_eV": 0.16, "dft_eV": 0.16, "difference_as_percent_of_the_gap": 0.0}, "(+1/0)": {"VASP_eV": 0.46, "dft_eV": 0.46, "difference_as_percent_of_the_gap": -0.2}}, "formation_energy_from_the_elements_in_mid_gap": {"VASP_eV": 2.4, "dft_eV": 2.38, "difference_as_percent": -1.2}, "search_by_charge": {"+2": "It found no state more than 0.05 eV lower.", "+1": "It found no state more than 0.05 eV lower.", "0": "It found no state more than 0.05 eV lower."}}, "g0w0": {"method": "Our DFT code ran G₀W₀ from r²SCAN, without spin–orbit coupling, on the host's own cell, with a k-mesh of 4×4×3, and on the defect's closed shells, with the supercell's 48 sites and one k-point. A closed shell's quasiparticle gives the level with the atoms held, and our own code corrects that for the cell's size, taking its charge as a point. VASP's energy of the relaxation that follows is added where an electron leaves, and subtracted where one arrives. A level that takes several electrons at once is the mean of its steps. These levels weren't converged in the cell's size or checked against measurements, and a d or f level can depend strongly on the functional from which G₀W₀ starts.", "host's_gap_eV": 1.05, "levels": {"(+2/+1)": {"r²SCAN's_level_as_percent_of_HSE06's_gap": 18, "G₀W₀'s_level_above_its_valence_band_eV": 0.19, "as_percent_of_its_gap": 18, "steps": [{"from_charge": 2, "to_charge": 1, "G₀W₀'s_level_with_the_atoms_held_eV": 0.21, "r²SCAN's_relaxation_energy_eV": 0.07, "change_in_a_larger_supercell_eV": 0.05}]}, "(+1/0)": {"r²SCAN's_level_as_percent_of_HSE06's_gap": 50, "G₀W₀'s_level_above_its_valence_band_eV": 0.59, "as_percent_of_its_gap": 56, "steps": [{"from_charge": 0, "to_charge": 1, "G₀W₀'s_level_with_the_atoms_held_eV": 0.56, "r²SCAN's_relaxation_energy_eV": 0.03}]}}}}, "HSE06": {"method": {"name": "HSE06 supercell at one k-point, with the atoms relaxed from where r²SCAN left them after a search in PBEsol, and corrected for its size, with r²SCAN's changes of energy in a larger supercell of 96 atoms at four k-points", "program": "Our DFT code, after the semilocal runs in VASP 6.6.1, with our own scripts for the search, the relaxations and the size correction", "known_error": "As it's run here, against 9 measured levels of interstitials (all in Si or Ge), this method was 0.13 eV off on average, or 12% of the gap (28% at worst), where guessing mid-gap is 26% off. Any that it didn't find in the gap (2) count as at its edge. That missed our pass mark, since it lacked over a fifth of the levels. It gave no value for 1 more. For impurities of all sorts it missed our pass mark in Ge, since it lacked over a fifth of the levels and it often mistook the change from one guest to another: 30 levels were 24% of the gap off on average, and mostly too high. The tests of the method as it's run here weren't blind: the calculation, and our rules for which values count, were refined after results on those cases had been seen, though nothing was fitted to them."}, "values": {"host_band_gap_eV": 0.91, "stable_charges": [2, 1, 0], "further_charges_may_be_stable": true, "transition_levels": [{"charges": "+2/+1", "above_valence_band_eV": 0.22, "below_conduction_band_eV": 0.69}, {"charges": "+1/0", "above_valence_band_eV": 0.51, "below_conduction_band_eV": 0.4}], "capture_of_a_carrier": {"check_of_the_relaxation_energy": {"method": "r²SCAN in VASP, on its own structures, corrected for each cell's size", "in_the_first_supercell_at_one_k_point_eV": 0.03, "in_96_atoms_with_four_k_points_eV": 0.03}, "charge_before": 0, "captures": "hole", "zero_phonon_line_eV": 0.51, "relaxation_energy_eV": 0.02, "mean_phonon_energy_meV": null, "huang_rhys_factor": null, "classical_barrier_to_nonradiative_capture_eV": null, "emission_peak_if_radiative_eV": 0.49, "emission_width_at_300_K_eV": 0.08}}}, "DD-RSH-CAM": {"method": {"name": "DD-RSH-CAM supercell at one k-point, with the atoms relaxed from where r²SCAN left them after a search in PBEsol, and corrected for its size, with r²SCAN's changes of energy in a larger supercell of 96 atoms at four k-points", "program": "Our DFT code, after the semilocal runs in VASP 6.6.1, with our own scripts for the search, the relaxations and the size correction", "known_error": "As it's run here, against 9 measured levels of interstitials (all in Si or Ge), this method was 0.23 eV off on average, or 20% of the gap (54% at worst), and mostly too high, where guessing mid-gap is 26% off. Any that it didn't find in the gap (2) count as at its edge. That missed our pass mark, since it lacked over a fifth of the levels. It gave no value for 1 more. For impurities of all sorts it missed our pass mark in Ge, since it lacked over a fifth of the levels and it often mistook the change from one guest to another: 30 levels were 23% of the gap off on average, and mostly too high. The tests of the method as it's run here weren't blind: the calculation, and our rules for which values count, were refined after results on those cases had been seen, though nothing was fitted to them."}, "values": {"host_band_gap_eV": 0.86, "stable_charges": [2, 1, 0], "further_charges_may_be_stable": true, "transition_levels": [{"charges": "+2/+1", "above_valence_band_eV": 0.25, "below_conduction_band_eV": 0.61}, {"charges": "+1/0", "above_valence_band_eV": 0.5, "below_conduction_band_eV": 0.36}], "capture_of_a_carrier": {"check_of_the_relaxation_energy": {"method": "r²SCAN in VASP, on its own structures, corrected for each cell's size", "in_the_first_supercell_at_one_k_point_eV": 0.03, "in_96_atoms_with_four_k_points_eV": 0.03}, "charge_before": 0, "captures": "hole", "zero_phonon_line_eV": 0.5, "relaxation_energy_eV": 0.02, "mean_phonon_energy_meV": null, "huang_rhys_factor": null, "classical_barrier_to_nonradiative_capture_eV": null, "emission_peak_if_radiative_eV": 0.48, "emission_width_at_300_K_eV": 0.08}}}}, "agreement": "The functionals r²SCAN, HSE06 and DD-RSH-CAM agree that this defect can turn positive (a donor level), and that it is stable at a charge of +2, +1 and 0. A level counts here however deep it is, and needn't dope the crystal. Further charges may be stable in each. Of the levels that can be compared, (+2/+1) differs most: r²SCAN, HSE06 and DD-RSH-CAM put it 17%, 24% and 29% of the way up their gaps, and differ by 12% of the gap. These results aren't independent: the hybrids start from r²SCAN's structures and spins, or from each other's, and try no other charge, and r²SCAN takes HSE06's band edges.", "formation_energy_from_the_elements_in_mid_gap": {"about": "The guest comes from its element at 0 K, and any atom that it replaces returns to its own, so no compound limits their chemical potentials. The Fermi level is in the middle of HSE06's gap, and each method has its own lowest charge there. The elements have r²SCAN's structures and magnetic orders in each method, but for weak moments and moves worth under 0.05 eV, and any change that r²SCAN found in a larger supercell is added in each. Unless it's noted otherwise, the r²SCAN and rev-vdW-DF2 values are VASP's, shifted by our DFT code's difference from it on single points in r²SCAN. The HSE06 value comes from the same code and supercells as its levels, with no dispersion forces. The rev-vdW-DF2 value comes from single points in VASP on r²SCAN's structures and spins, at each charge within 0.5 eV of the lowest in r²SCAN. HSE06's and rev-vdW-DF2's formation energies haven't been checked against measurements. The charge in mid-gap is +1 in r²SCAN, +1 in HSE06, 0 in rev-vdW-DF2.", "r²SCAN": {"program": "VASP, shifted towards our DFT code", "charge": 1, "energy_eV": 2.38}, "HSE06": {"program": "our DFT code", "charge": 1, "energy_eV": 2.46, "by_charge_with_fermi_level_at_valence_band_top_eV": {"+2": 1.78, "+1": 2.0, "0": 2.51}}, "rev-vdW-DF2": {"program": "VASP, shifted towards our DFT code", "charge": 0, "energy_eV": 2.19}, "agreement": {"on_the_sign": "they agree", "spread_eV": 0.27, "spread_as_percent_of_the_mean_size": 12}}, "explaining_quantities": {"about": "These are for the first supercell, and the charges that came out stable, except those whose energy is only an estimate. Each functional relaxes from the last one's structure, and stops once it's predicted to gain under 8 meV more (16 in r²SCAN, after its first step), so distances may be a few hundredths of an Å off its own minimum, or still the last one's. One k-point can split bonds that should be equal, by as much as 6% for a soft centre in a narrow gap, and so a splitting of that size doesn't show a real distortion. A guest's move off its site may be false too. Orbitals are Kohn–Sham ones at the supercell's one k-point, which misses the band edges, and count from that functional's own valence-band top with no correction for the cell's charge, so they aren't transition levels. The nearest atoms needn't all be bonded.", "host_band_edges_on_r²SCAN's_structure_with_the_mean_potentials_aligned": {"r²SCAN": {"valence_band_top_eV": 0.0, "conduction_band_bottom_eV": 0.57}, "HSE06": {"valence_band_top_eV": -0.23, "conduction_band_bottom_eV": 0.69}}, "host_static_permittivity_in_r²SCAN_principal_values": [12.4, 12.4, 12.4], "r²SCAN": {"moments_and_shares": "within VASP's atomic spheres", "by_charge": {"+2": {"no_atom_moved_in_this_functional": true, "nearest_atoms_Å": {"Si": [2.48, 2.49, 2.49, 2.5, 2.78, 2.8], "Ge": [2.78, 2.78, 2.79, 2.81]}, "largest_move_of_a_host_atom_Å": 0.11, "the_cell's_moment_μB": 0, "highest_filled_orbital": {"eV": -0.33, "percent_on_the_guest": 1}, "lowest_empty_orbital": {"eV": 0.31, "percent_on_the_guest": 33}}, "+1": {"no_atom_moved_in_this_functional": true, "nearest_atoms_Å": {"Si": [2.46, 2.47, 2.47, 2.47, 2.75, 2.76, 2.77, 2.78], "Ge": [2.8, 2.81]}, "largest_move_of_a_host_atom_Å": 0.12, "the_cell's_moment_μB": 1, "moment_on_the_guest_μB": 0.16, "highest_filled_orbital": {"eV": 0.18, "percent_on_the_guest": 31}, "lowest_empty_orbital": {"eV": 0.37, "percent_on_the_guest": 31}}, "0": {"no_atom_moved_in_this_functional": true, "nearest_atoms_Å": {"Si": [2.45, 2.45, 2.46, 2.46, 2.74, 2.76, 2.76, 2.78], "Ge": [2.8, 2.82]}, "largest_move_of_a_host_atom_Å": 0.11, "the_cell's_moment_μB": 0, "highest_filled_orbital": {"eV": 0.32, "percent_on_the_guest": 31}, "lowest_empty_orbital": {"eV": 1.05, "percent_on_the_guest": 4}}}}, "HSE06": {"moments_and_shares": "Hirshfeld's and Voronoi's, in our DFT code", "by_charge": {"+2": {"nearest_atoms_Å": {"Si": [2.49, 2.49, 2.5, 2.5, 2.79, 2.81], "Ge": [2.78, 2.78, 2.79, 2.81]}, "largest_move_of_a_host_atom_Å": 0.11, "the_cell's_moment_μB": 0, "highest_filled_orbital": {"eV": -0.37, "percent_on_the_guest": 1}, "lowest_empty_orbital": {"eV": 0.71, "percent_on_the_guest": 18}}, "+1": {"no_atom_moved_in_this_functional": true, "nearest_atoms_Å": {"Si": [2.46, 2.47, 2.47, 2.47, 2.75, 2.76, 2.77, 2.78], "Ge": [2.8, 2.81]}, "largest_move_of_a_host_atom_Å": 0.12, "the_cell's_moment_μB": 1, "moment_on_the_guest_μB": 0.17, "highest_filled_orbital": {"eV": 0.33, "percent_on_the_guest": 17}, "lowest_empty_orbital": {"eV": 0.77, "percent_on_the_guest": 16}}, "0": {"nearest_atoms_Å": {"Si": [2.45, 2.46, 2.46, 2.46, 2.74, 2.76, 2.77, 2.79], "Ge": [2.8, 2.82]}, "largest_move_of_a_host_atom_Å": 0.12, "the_cell's_moment_μB": 0, "highest_filled_orbital": {"eV": 0.49, "percent_on_the_guest": 16}, "lowest_empty_orbital": {"eV": 1.41, "percent_on_the_guest": 2}}}}, "DD-RSH-CAM": {"moments_and_shares": "Hirshfeld's and Voronoi's, in our DFT code", "by_charge": {"+2": {"nearest_atoms_Å": {"Si": [2.5, 2.5, 2.5, 2.51, 2.79, 2.81], "Ge": [2.78, 2.79, 2.79, 2.81]}, "largest_move_of_a_host_atom_Å": 0.12, "the_cell's_moment_μB": 0, "highest_filled_orbital": {"eV": -0.36, "percent_on_the_guest": 1}, "lowest_empty_orbital": {"eV": 0.73, "percent_on_the_guest": 17}}, "+1": {"nearest_atoms_Å": {"Si": [2.47, 2.48, 2.48, 2.48, 2.75, 2.76, 2.78, 2.78], "Ge": [2.8, 2.81]}, "largest_move_of_a_host_atom_Å": 0.13, "the_cell's_moment_μB": 1, "moment_on_the_guest_μB": 0.16, "highest_filled_orbital": {"eV": 0.32, "percent_on_the_guest": 16}, "lowest_empty_orbital": {"eV": 0.79, "percent_on_the_guest": 15}}, "0": {"nearest_atoms_Å": {"Si": [2.46, 2.46, 2.47, 2.47, 2.74, 2.76, 2.77, 2.79], "Ge": [2.8, 2.82]}, "largest_move_of_a_host_atom_Å": 0.13, "the_cell's_moment_μB": 0, "highest_filled_orbital": {"eV": 0.45, "percent_on_the_guest": 15}, "lowest_empty_orbital": {"eV": 1.33, "percent_on_the_guest": 2}}}}}, "structure": {"host": {"relaxed_in": "r²SCAN", "relaxed_by": "our DFT code", "cell": {"a": 3.886, "c": 5.493}, "sites": [["Ge", "1a", 0, 0, 0], ["Si", "1c", 0.5, 0.5, 0.5], ["Si", "2g", 0, 0.5, 0.2549]], "starting_structure": "an ordered model of a disordered alloy, made by putting other elements into a structure from the Materials Project or the Crystallography Open Database and relaxing it with the learned potential PET-OMat"}, "defect_in_r²SCAN": {"supercell_vectors_Å": [[-3.886, -7.771, -5.493], [3.886, -7.771, 5.493], [-7.771, 3.886, 5.493]], "the_16_nearest_atoms_from_the_guest_by_charge_Å": {"+2": [["Si", 0.0, -2.0, -1.48], ["Si", -0.01, 2.0, -1.47], ["Si", 2.02, 0.01, 1.46], ["Si", -2.03, 0.02, 1.46], ["Ge", -1.98, -1.95, 0.0], ["Ge", 1.97, -1.95, 0.0], ["Si", -0.01, 0.01, 2.78], ["Ge", 1.98, 1.97, -0.01], ["Si", 0.0, 0.01, -2.8], ["Ge", -1.99, 1.98, 0.0], ["Si", 0.0, -1.95, 4.09], ["Si", 0.0, 1.97, 4.09], ["Si", -1.97, 0.01, -4.1], ["Si", 1.96, 0.01, -4.11], ["Si", 1.92, -3.89, 1.4], ["Si", -1.93, -3.89, 1.41]], "+1": [["Si", -2.02, -0.01, 1.4], ["Si", 0.02, -2.02, -1.42], ["Si", 0.02, 2.02, -1.42], ["Si", 2.03, 0.0, 1.4], ["Si", -1.94, 1.95, 0.0], ["Si", -1.93, -1.96, 0.0], ["Si", 1.97, -1.95, 0.0], ["Si", 1.98, 1.95, -0.02], ["Ge", 0.01, 0.0, 2.8], ["Ge", 0.02, 0.0, -2.81], ["Si", -3.87, 1.93, -1.36], ["Si", -1.91, 3.89, 1.34], ["Si", 1.95, 3.88, 1.31], ["Si", -3.87, -1.95, -1.36], ["Si", -1.91, -3.9, 1.34], ["Si", 1.96, -3.89, 1.33]], "0": [["Si", 2.01, 0.01, 1.4], ["Si", -2.01, -0.01, 1.4], ["Si", 0.02, -2.01, -1.41], ["Si", 0.02, 2.01, -1.41], ["Si", -1.93, 1.95, 0.01], ["Si", -1.93, -1.97, 0.01], ["Si", 1.96, -1.95, 0.01], ["Si", 1.97, 1.96, -0.01], ["Ge", 0.03, 0.0, -2.8], ["Ge", 0.0, 0.0, 2.82], ["Si", -3.86, 1.94, -1.35], ["Si", -3.86, -1.96, -1.34], ["Si", 1.96, 3.87, 1.31], ["Si", -1.92, 3.89, 1.35], ["Si", 3.9, -1.92, -1.32], ["Si", -1.92, -3.9, 1.35]]}}}, "notes": {"on all the methods": ["Charges from +2 to 0 were calculated, in a supercell of 48 atoms whose images lie 10.3 Å apart. There, at one mean-value k-point, away from Γ, VASP relaxed 42 defect structures with PBEsol, and then, with r²SCAN, the best at each charge that the defect held. A relaxation stops, often at its first step in the second functional, once it is predicted to gain under 4 meV more in the first or 8 meV in the second (16 after its first step), and that gain is counted. One that runs out of steps may have up to 50 meV left. The size correction (after Kumagai and Oba) uses a static permittivity of 12.4. Of the structures in PBEsol, 28 began from random places, at charges of +2, +1 and 0. Where PBEsol left other forms near the best there, the lowest few were relaxed in r²SCAN too. Last, two in PBEsol began from the best structure of a nearby charge. That stage found no clearly lower state that is counted.", "No run was made at a negative charge, since the search stops where PBEsol shows no level of the defect's own for more electrons, so such a state isn't ruled out. That near the valence-band top, and at so high a charge, (+2/+1) may not lie in the gap at all, given the error of the correction for the cell's size.", "Only its likeliest places and some random ones were calculated, so a lower one may have been missed.", "A guest that takes a host atom's site, and leaves that atom between the others, can count as this defect too, but the search often misses such forms. The values aren't compared with those of the two as separate defects, which may cost less.", "Only the nearest neighbours are listed, so longer bonds may be left out.", "Every value leaves out spin–orbit coupling, which in r²SCAN narrows the host's gap by 0.04 eV (7%).", "The host was relaxed with its symmetry kept. On a coarser k-mesh that both codes took, VASP's gap with the supercell's PAW files differs from our DFT code's in HSE06 by +0.010 eV (+1.1%), and in DD-RSH-CAM by +0.031 eV (+3.5%).", "DD-RSH-CAM's share of exact exchange comes from the electronic permittivity in r²SCAN, and wasn't made self-consistent. Fitted to the screening in the random-phase approximation on r²SCAN's bands, its inverse range is 1.23 Å⁻¹.", "The search can still miss a lower structure. In 91 settled defects of a random sample, twelve further random starting structures at each charge that they held lowered the least energy at some Fermi level by over 0.1 eV in 11, in r²SCAN's first supercell. The median of those falls was 0.4 eV (17% of the gap), and the largest 1.9 eV. Counting unstable charges too, 27 of 424 states fell by over 0.1 eV. This record's values include no such further random structures.", "To scale any error here, 0.1 eV is 11% of this crystal's gap in HSE06. The tests and other runs of ours that the methods' notes cite mostly used earlier builds of the programs."], "on r²SCAN": ["Aligned by the mean electrostatic potential, HSE06's valence-band top lies 0.23 eV below r²SCAN's, and its conduction-band bottom 0.12 eV above r²SCAN's, whose gap is 0.57 eV with the supercell's settings. Unless it is said below, a deep level stays put while those edges move, so its depth changes by that edge's shift.", "With r²SCAN, VASP also relaxed the states that are stable or nearly so in a larger supercell, of 96 atoms whose images lie 13.5 Å apart, and corrected them likewise. That changed their energies by −0.07 eV at +2, −0.01 eV at +1 and −0.01 eV at 0. In that cell they and the perfect crystal were last relaxed with four k-points in place of one, which by itself changed their energies by up to 0.13 eV. The results include those changes, while the structures and the relaxation that follows a capture are the first cell's. Any other charge takes the change of the nearest one that was repeated. Counting from the valence-band top, the first cell alone gave (+2/+1) at 0.11 eV; (+1/0) at 0.46 eV.", "At a charge of +2, it has 6 Si at 2.48 to 2.80 Å and 4 Ge at 2.78 to 2.81 Å. At a charge of +1, with one unpaired electron and 37% of the atoms' spin on one Zn, it has 8 Si at 2.46 to 2.78 Å and 2 Ge at 2.81 Å. At a charge of 0, it has 8 Si at 2.45 to 2.78 Å and 2 Ge at 2.81 Å.", "At a charge of 0 the defect can capture a hole from the valence-band top, which frees 0.46 eV. The atoms then move, by 0.6 amu^½ Å in mass-weighted distance, and give 0.03 eV to phonons, so the emission peaks at 0.43 eV. They relax too little within the cell for the phonons' energy to be told from noise, but by a classical estimate the band is 0.09 eV wide at half its height at 300 K. As it came, that energy is 39 meV, for a Huang–Rhys factor of 0.7, which is only for information. The two states' parabolas cross 1.7 eV up, which is the classical barrier to capture without light. Any error in HSE06's gap passes into these energies. With so little relaxation the barrier can't be told from noise either. In our tests of an earlier version of this method in GaN, emission peaks were 0.15 to 0.9 eV too low, or 4 to 26% of its gap.", "The level (+2/+1) lies inside r²SCAN's own valence band, and would leave the gap if it moved with that edge to HSE06's.", "The chemical potentials rest on energies at 0 K in r²SCAN, by our DFT code, of the elements, the host and any competing phases, each relaxed within its symmetry and searched for lower magnetic states in small cells. Those phases were picked from lists of known and predicted crystals by earlier calculations and learned potentials' estimates, so one may have been missed. Unmeasured cells that seem to be only the host with a little of the guest weren't counted."], "on HSE06": ["Our DFT code then relaxed the perfect cell and three of the defect's structures in HSE06, on the same lattice. The perfect cell's atoms hardly moved. The valence-band top and the gap of 0.91 eV are HSE06's by our DFT code for the crystal's own cell, whose atoms were relaxed likewise, but on a k-mesh and with its symmetry kept. That narrowed the gap by 0.01 eV.", "At each structure's end our DFT code searched for a lower electronic state, with the net spin free. The atoms were held in that search, so it can miss a state that is lower only once they have moved. For the states that count it found none more than 0.03 eV lower.", "With r²SCAN, VASP also relaxed the states that are stable or nearly so in a larger supercell, of 96 atoms whose images lie 13.5 Å apart, and corrected them likewise. That changed their energies by −0.07 eV at +2, −0.01 eV at +1 and −0.01 eV at 0. In that cell they and the perfect crystal were last relaxed with four k-points in place of one, which by itself changed their energies by up to 0.13 eV. HSE06 wasn't run in that cell, and its energies at those charges are given the same changes. Any other charge takes the change of the nearest one that was repeated.", "As the Fermi level rises through the gap, the defect's charge goes from +2 to +1, then 0. (+2/+1) lies 0.22 eV above the valence-band top and 0.69 eV below the conduction-band bottom. (+1/0) lies 0.51 eV above the valence-band top and 0.40 eV below the conduction-band bottom. No negative state was found to be stable in the gap.", "Counting from the valence-band top, the study from r²SCAN's energies, in HSE06's gap of 0.92 eV on r²SCAN's structure, has (+2/+1) at 0.16 eV; (+1/0) at 0.46 eV.", "At a charge of +2, it has 6 Si at 2.49 to 2.81 Å and 4 Ge at 2.79 Å. At a charge of +1, with one unpaired electron, it has 8 Si at 2.46 to 2.78 Å and 2 Ge at 2.81 Å. At a charge of 0, it has 8 Si at 2.45 to 2.79 Å and 2 Ge at 2.81 Å.", "The defect's own relaxation in HSE06 gained 0.00 eV at +2, 0.00 eV at +1 and 0.00 eV at 0.", "At a charge of 0 the defect can capture a hole from the valence-band top, which frees 0.51 eV. The atoms then move, by 0.5 amu^½ Å in mass-weighted distance, and give 0.02 eV to phonons, so the emission peaks at 0.49 eV. They relax too little within the cell for the phonons' energy to be told from noise, but by a classical estimate the band is 0.08 eV wide at half its height at 300 K. As it came, that energy is 41 meV, for a Huang–Rhys factor of 0.6, which is only for information. The two states' parabolas cross 2.6 eV up, which is the classical barrier to capture without light. Any error in HSE06's gap passes into these energies. With so little relaxation the barrier can't be told from noise either. This hybrid's light, as it's calculated here, wasn't checked against measurement."], "on DD-RSH-CAM": ["Our DFT code then relaxed the perfect cell and three of the defect's structures in DD-RSH-CAM, on the same lattice. The perfect cell's atoms hardly moved. The valence-band top and the gap of 0.86 eV are DD-RSH-CAM's by our DFT code for the crystal's own cell, whose atoms were relaxed likewise, but on a k-mesh and with its symmetry kept. That narrowed the gap by 0.03 eV. DD-RSH-CAM's share of exact exchange falls from 100% at short range to 8% at long range, which is the inverse of the crystal's electronic permittivity, and is half way between at 0.4 Å.", "At each structure's end our DFT code searched for a lower electronic state, with the net spin free. The atoms were held in that search, so it can miss a state that is lower only once they have moved. For the states that count it found none more than 0.03 eV lower.", "With r²SCAN, VASP also relaxed the states that are stable or nearly so in a larger supercell, of 96 atoms whose images lie 13.5 Å apart, and corrected them likewise. That changed their energies by −0.07 eV at +2, −0.01 eV at +1 and −0.01 eV at 0. In that cell they and the perfect crystal were last relaxed with four k-points in place of one, which by itself changed their energies by up to 0.13 eV. DD-RSH-CAM wasn't run in that cell, and its energies at those charges are given the same changes. Any other charge takes the change of the nearest one that was repeated.", "As the Fermi level rises through the gap, the defect's charge goes from +2 to +1, then 0. (+2/+1) lies 0.25 eV above the valence-band top and 0.61 eV below the conduction-band bottom. (+1/0) lies 0.50 eV above the valence-band top and 0.36 eV below the conduction-band bottom. No negative state was found to be stable in the gap.", "Counting from the valence-band top, the study from r²SCAN's energies, in HSE06's gap of 0.9 eV, has (+2/+1) at 0.16 eV; (+1/0) at 0.46 eV. That puts (+2/+1) 0.76 eV and (+1/0) 0.46 eV below HSE06's conduction-band bottom.", "At a charge of +2, it has 6 Si at 2.50 to 2.81 Å and 4 Ge at 2.79 Å. At a charge of +1, with one unpaired electron, it has 8 Si at 2.47 to 2.78 Å and 2 Ge at 2.81 Å. At a charge of 0, it has 8 Si at 2.46 to 2.79 Å and 2 Ge at 2.81 Å.", "The defect's own relaxation in DD-RSH-CAM gained 0.01 eV at +2, 0.01 eV at +1 and 0.01 eV at 0.", "At a charge of 0 the defect can capture a hole from the valence-band top, which frees 0.50 eV. The atoms then move, by 0.6 amu^½ Å in mass-weighted distance, and give 0.02 eV to phonons, so the emission peaks at 0.48 eV. They relax too little within the cell for the phonons' energy to be told from noise, but by a classical estimate the band is 0.08 eV wide at half its height at 300 K. As it came, that energy is 42 meV, for a Huang–Rhys factor of 0.5, which is only for information. The two states' parabolas cross 2.5 eV up, which is the classical barrier to capture without light. Any error in DD-RSH-CAM's gap passes into these energies. With so little relaxation the barrier can't be told from noise either. This hybrid's light, as it's calculated here, wasn't checked against measurement."]}, "run_times": ["HSE06 single point, with a search for lower states, in our DFT code, 2 runs (48 to 49 atoms): 114 to 214 s each on 8 vCPUs (Intel Xeon).", "HSE06 relaxation, with a search for lower states, in our DFT code, 4 runs (48 to 49 atoms): 33 to 129 s each on 8 vCPUs (AMD EPYC, Intel Xeon).", "HSE06 band edges of the host in our DFT code (4 atoms): 4 s on 16 vCPUs (AMD EPYC).", "HSE06 relaxation of the host's own cell in our DFT code (4 atoms): 11 s on 8 vCPUs (Intel Xeon).", "HSE06 band edges of the host in our DFT code (4 atoms): 14 s on 8 vCPUs (Intel Xeon).", "DD-RSH-CAM single point, with a search for lower states, in our DFT code, 2 runs (48 to 49 atoms): 114 to 367 s each on 8 vCPUs (Intel Xeon).", "DD-RSH-CAM relaxation, with a search for lower states, in our DFT code, 4 runs (48 to 49 atoms): 73 to 475 s each on 8 vCPUs (AMD EPYC, Intel Xeon).", "DD-RSH-CAM band edges of the host in our DFT code (4 atoms): 4 s on 16 vCPUs (AMD EPYC).", "DD-RSH-CAM relaxation of the host's own cell in our DFT code (4 atoms): 11 s on 8 vCPUs (AMD EPYC).", "DD-RSH-CAM band edges of the host in our DFT code (4 atoms): 12 s on 8 vCPUs (Intel Xeon).", "HSE06 single point of a reference in our DFT code (2 atoms): 15 s on 8 vCPUs (AMD EPYC).", "r²SCAN single point, with a search for lower states, in our DFT code, 4 runs (48 to 49 atoms): 22 to 51 s each on 8 vCPUs (AMD EPYC, Intel Xeon).", "r²SCAN single point of a reference in our DFT code (2 atoms): 3 s on 8 vCPUs (AMD EPYC).", "G₀W₀ of the host in our DFT code (4 atoms): 14 s on 16 vCPUs (Intel Xeon).", "G₀W₀ of a doped supercell in our DFT code, 2 runs (49 atoms): 61 to 129 s each on 16 vCPUs (Intel Xeon)."]}